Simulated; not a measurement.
{"formula": "MnIrS3", "space_group": "R-3", "property": "Bader charges", "method": {"name": "r²SCAN, with Bader's analysis of the density", "program": "our DFT code", "known_error": "In our tests on over 100 crystals, our DFT code's and VASP's mean charges of an element differed by 0.01 e in the median, and by about 0.3 e at most, in perchlorates, where our DFT code's match a calculation with all the electrons."}, "notes": ["A Bader charge is not an oxidation state: in a salt it's usually smaller, and in an alloy it also counts how the atoms share the space.", "Our own script averages the atoms' charges, and gives any maximum of the density on a bond between two like atoms of a non-metal or metalloid to those atoms.", "Electrons between the atoms, as in an electride, count as an atom's unless the density has a maximum there.", "The values leave out spin–orbit coupling.", "The remaining notes are on the crystal's structure and ground state.", "Without a U, r²SCAN can turn an insulating sulfide or selenide with moments into a metal, as r²SCAN did GaV₄S₈ in our tests, though most such metals had no gap in HSE06 either.", "r²SCAN can give a metal moments that are too large, or that the real one lacks, and can choose the wrong order."], "caution": "The crystal's structure or ground state is in some doubt; see the notes after the results.", "structure": {"cell": {"a": 6.134, "c": 16.032}, "sites": [["Mn", "6c", 0, 0, 0.1453], ["Ir", "6c", 0, 0, 0.3436], ["S", "18f", 0.0152, 0.3135, 0.2523]], "relaxed_in": "r²SCAN", "starting_structure": "a calculated one from the Alexandria database"}, "values": {"mean_charges_e": {"Mn": 1.3, "Ir": 0.64, "S": -0.65}, "mean_basin_volumes_Å3": {"Mn": 10.8, "Ir": 15.5, "S": 20.3}}, "ground_state": {"method": "r²SCAN", "program": "our DFT code", "energy_above_hull_meV_per_atom": 106, "magnetic_order": "ferromagnetic"}, "notes_on_the_results": {"notes": ["The remaining notes are on the crystal's structure and ground state.", "The Mn ions lie on a symmetry axis and, by a rough count from the net moment, may have their d level partly filled, and no run started from a Jahn–Teller distortion that alternates from ion to ion. So r²SCAN could have missed a gap that needs such a distortion, or an order of the orbitals or charges."]}, "run_times": {"this_property": ["Our DFT code, r²SCAN single point with Bader charges (10 atoms, 8×8×8 k-mesh, spin-polarised): 27 s on 16 vCPUs (AMD EPYC)."]}}